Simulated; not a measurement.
{"formula": "Ca2MnCu3Ge4", "space_group": "P-4m2", "property": "electric field gradients and quadrupole couplings", "method": {"name": "r²SCAN", "program": "dft", "known_error": "In our tests on 74 crystals, none a known magnet or with a U, 83 quadrupole couplings lay typically 10% from the measured ones, but small ones can be far off, and in four salts with nearly degenerate d orbitals Fe's Mössbauer splittings were mostly 1.6 to 3 times too large."}, "notes": ["The gradients are for atoms at rest. Vzz is the tensor's principal value of largest size. A coupling is the size of eQVzz/h, for the isotope's tabulated quadrupole moment Q (Stone, IAEA, INDC(NDS)-0833, 2021). A site's number counts its element's sites in the structure's order.", "The gradients are those of the magnetic state, whose order, uneven filling of the orbitals or slight distortion can give a site a gradient or an asymmetry that the structure's symmetry forbids. Where it makes a site's atoms differ, the largest is given. An NQR line leaves out the hyperfine field of that order, which would split it.", "The remaining notes are on the crystal's structure and ground state.", "r²SCAN can give a metal moments that are too large, or that the real one lacks, and can choose the wrong order."], "caution": "Some of these results are doubtful; see the notes after them.", "values": {"sites": {"Ca": {"Vzz_1e21_V_per_m2": 1.0, "asymmetry": 0.39, "isotope": "43Ca", "quadrupole_coupling_size_MHz": 0.991, "highest_NQR_line_MHz": 0.209}, "Mn": {"Vzz_1e21_V_per_m2": 0.01}, "Cu1": {"Vzz_1e21_V_per_m2": 0.94, "asymmetry": 0.0, "Vzz_axis": "along c", "isotope": "63Cu", "quadrupole_coupling_size_MHz": 5.01, "highest_NQR_line_MHz": 2.51}, "Cu2": {"Vzz_1e21_V_per_m2": -2.58, "asymmetry": 0.03, "Vzz_axis": "along c (towards a neighbouring Ge)", "isotope": "63Cu", "quadrupole_coupling_size_MHz": 13.7, "highest_NQR_line_MHz": 6.87}, "Ge1": {"Vzz_1e21_V_per_m2": -11.2, "asymmetry": 0.0, "isotope": "73Ge", "quadrupole_coupling_size_MHz": 53.3, "highest_NQR_line_MHz": 8.88}, "Ge2": {"Vzz_1e21_V_per_m2": -11.4, "asymmetry": 0.0, "isotope": "73Ge", "quadrupole_coupling_size_MHz": 54.0, "highest_NQR_line_MHz": 9.0}, "Ge3": {"Vzz_1e21_V_per_m2": 4.36, "asymmetry": 0.85, "isotope": "73Ge", "quadrupole_coupling_size_MHz": 20.7, "highest_NQR_line_MHz": 3.23}}}, "structure": {"cell": {"a": 4.099, "c": 10.491}, "sites": [["Ca", "2g", 0, 0.5, 0.2517], ["Mn", "1a", 0, 0, 0], ["Cu", "1b", 0.5, 0.5, 0], ["Cu", "2g", 0, 0.5, 0.6337], ["Ge", "1c", 0.5, 0.5, 0.5], ["Ge", "1d", 0, 0, 0.5], ["Ge", "2g", 0, 0.5, 0.8637]], "relaxed_in": "r²SCAN", "starting_structure": "a calculated one from the Alexandria database"}, "ground_state": {"method": "r²SCAN", "program": "dft", "energy_above_hull_meV_per_atom": 39, "magnetic_order": "ferromagnetic", "kind_of_order_is_decided_in_this_method": false}, "notes_on_the_results": {"notes": ["By Löwdin's projections, Cu1's d orbitals hold 9.71 electrons, and dxy + dx²−y² − (dxz + dyz)/2 − dz² is 0.00, with z along the axis of Vzz; Cu2's d orbitals hold 9.69 electrons, and dxy + dx²−y² − (dxz + dyz)/2 − dz² is −0.01, with z along the axis of Vzz. These counts move charge from anions to cations, so they compare only between sites with like neighbours, and to about 0.03 electron. A positive imbalance makes Vzz more positive, but uneven p orbitals, which aren't counted, often outweigh it.", "At Ca, Mn, Ge1, Ge2 and Ge3, a coarser mesh of k-points may change the gradient by up to a quarter, or by 0.04 × 10²¹ V/m² where it is small.", "At Mn the asymmetry comes out as 0.00, and 55Mn's coupling and highest NQR line as 0.114 and 0.034 MHz. Only Vzz is given as a value, and it shows only that the gradient is near zero, since in a metal so small a one may be mostly the k-mesh's noise.", "Where the asymmetry is near 1, Vzz's sign and axis say little.", "The remaining notes are on the crystal's structure and ground state.", "The magnetic order is undecided, since the lowest states are too close to rank with confidence."]}, "run_times": {"this_property": ["r²SCAN single point with electric field gradients, 2 runs (10 atoms, spin-polarised): 52 s (1,024 k-points) and 91 s (2,250 k-points) on 16 vCPUs (AMD EPYC).", "r²SCAN single point (10 atoms, 576 k-points, spin-polarised): 47 s on 16 vCPUs (AMD EPYC).", "Together these used 51 vCPU-minutes."]}}